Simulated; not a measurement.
{"material": "amorphous SiO₂/largely crystalline HfO₂ with an oxide layer of 50% Ba and 50% La, at 3.6×10¹⁴ cations/cm²", "family": "thinner and thicker dipole layers between amorphous silica and largely crystalline hafnia", "design": {"dopant": "La", "codopant": "Ba", "share": 50, "cations": 4}, "added_cations_1e14_per_cm2": {"Ba": 1.81, "La": 1.81}, "method": "Learned potentials made this structure. NEP89 quenched the two films, and PET-MAD relaxed them, and then, with every mass set to 25 u, melted the middle of the stack at 5000 K, held it at 3200 K for 4.5 ps, cooled it to 1400 K in 9 ps and then to 100 K, and relaxed it. r²SCAN at 500 eV (PAW, Γ point, dipole correction) then relaxed it for up to 12 steps, towards 0.12 eV/Å. Atoms tagged 0 stayed where the potentials put them, and those tagged 2 moved as one body. The undoped stacks' and crystalline oxides' values were calculated beforehand in the DFT code, with the same PAW files. A threshold shift is the vacuum step of a blank, which is the same stack with a layer of HfO₂, less this stack's. The blank's layer has as many cations as this one. What HSE06 adds to the blank is taken from a blank with eight. No cell was tested for whether bonds still join the silica to the hafnia.", "check_against_measurements": "At this dose the method failed its check. With La, Al and Y, mean shifts from the blank were 0.165 V off, where predicting no shift gives 0.166, though the three came out in the measured order. From the stack with no layer, which wasn't the check's zero, they were 0.05 V off. The measured values were interpolated or scaled from other doses, and the other elements and quantities are unchecked at this one. No measured shift was compared for Ba. Measured with La alone, in other stacks: −55 mV for each 10¹⁴/cm² (Suarez-Segovia et al., IEEE Electron Device Letters), and −0.35 V from a cap of unknown dose (Sato et al., VLSI Symposium 2008).", "limits": "There is no silicon channel, gate metal or fixed charge, and the layer was put at the interface by hand. The potentials have no explicit long-range electrostatics. PET-MAD's energies favour large dipoles more than r²SCAN's do, so it probably exaggerates differences between layers. The slab's free faces can set its gap. The melt's height is fixed by an assumed volume for each oxide, which the added thickness mostly repeats.", "note": "This is one small glass. Its step scatters from glass to glass by 0.6 to 1.2 V, depending on the layer, so only the mean of many is a prediction. A state's shares are as the DFT code divides it among the atoms, and another division would give other shares.", "zero_of_the_shifts": "The blank only adds HfO₂ to HfO₂, which should shift nothing, yet its vacuum step lies 0.21 ± 0.05 V from that of the stack with no layer, for an unknown cause. So the zero of these shifts is unsure by about that much, and those from the blank were mostly more negative than the measured ones.", "threshold_shift_of_all_cells_V": {"mean": -0.642, "standard_error": 0.069, "cells": 128, "mean_from_the_stack_with_no_layer": -0.429}, "r2SCAN": {"vacuum_step_hafnia_less_silica_eV": -0.471, "slab_gap_eV": 4.037, "highest_filled_state_shares": {"O": 0.94, "Si": 0.0, "Hf": 0.04, "La": 0.01, "Ba": 0.01}, "lowest_empty_state_shares": {"O": 0.49, "Si": 0.05, "Hf": 0.43, "La": 0.02, "Ba": 0.01}, "threshold_shift_V": -1.189, "largest_force_left_eV_per_angstrom": 0.117, "dopants": {"Ba": {"effective_coordination_number": 5.26, "oxygen_bond_angstrom": 2.713, "share_of_its_oxygens_on_Si": 0.5, "share_of_its_oxygens_on_Hf": 0.58}, "La": {"effective_coordination_number": 4.4, "oxygen_bond_angstrom": 2.38, "share_of_its_oxygens_on_Si": 0.5, "share_of_its_oxygens_on_Hf": 0.5}}, "Si_O_Si_bridges": 45, "oxygens_on_one_Si": 6, "O_O_bonds": 0}, "structure_from_the_learned_potentials": {"cell_angstrom": [10.5, 10.5, 28.0], "elements": "O Si O O O O Si O O O Si O O O Si O O Si O Si O Si O O O Si O Si Si O Si Si O O O O Si O O O O O Si O O O O O Si Si Si Si O O O O O O O O Si O O Si Si Si O O Si O Si O O Hf O Hf Hf Hf Hf O Hf O Hf Hf O O Hf O Hf O Hf O Hf O O Hf O O O Hf O Hf O O O O O O O O O O Hf O O O O O O O O O O O Hf Hf Hf O Hf O O Hf O O O O Hf O Hf O Hf O O O O O La O O O La Ba Ba", "tags": "010100001001101001000101011101000010001111011110110101011011111010010011112211221221121212112222111112212221122121222111122212211112121112222121111111111", "positions_angstrom": [[2.121, 7.28, 5.153], [6.234, 8.661, 9.874], [10.264, 1.556, 7.888], [6.883, 0.853, 12.832], [2.691, 8.242, 7.642], [8.355, 8.876, 6.707], [4.831, 10.38, 6.036], [0.05, 10.174, 5.927], [1.63, 7.88, 12.609], [6.27, 8.581, 8.275], [0.687, 0.964, 6.664], [2.183, 1.319, 12.01], [1.47, 2.621, 9.84], [10.127, 7.461, 5.524], [0.89, 8.16, 11.164], [0.096, 8.623, 7.94], [5.405, 4.219, 6.302], [5.013, 6.092, 9.963], [1.073, 3.748, 7.492], [0.381, 2.865, 8.647], [3.674, 9.359, 5.458], [8.912, 3.026, 10.889], [3.021, 3.514, 5.629], [9.89, 7.758, 11.544], [0.8, 4.905, 5.169], [6.428, 4.659, 12.162], [4.935, 4.919, 15.679], [3.268, 7.955, 12.882], [0.868, 6.426, 5.736], [6.242, 5.576, 10.865], [1.425, 3.586, 5.917], [3.498, 0.993, 8.259], [4.831, 1.484, 5.562], [4.603, 10.494, 7.629], [6.245, 10.175, 10.48], [6.742, 6.724, 6.545], [9.913, 8.779, 6.477], [4.023, 2.496, 7.861], [3.346, 0.575, 9.814], [2.218, 3.92, 12.125], [8.716, 10.036, 11.477], [7.886, 3.902, 11.845], [6.857, 8.356, 6.789], [3.628, 5.306, 10.31], [3.577, 6.329, 12.602], [9.612, 3.546, 9.497], [4.926, 7.701, 10.177], [1.055, 6.288, 7.355], [3.528, 4.893, 11.86], [6.361, 4.664, 14.918], [1.317, 7.613, 8.245], [8.44, 8.454, 11.792], [0.813, 2.128, 5.514], [7.917, 8.328, 13.289], [2.126, 0.716, 7.407], [3.549, 9.37, 11.926], [4.861, 3.983, 12.27], [6.137, 9.443, 5.793], [7.998, 1.754, 10.516], [1.38, 7.321, 9.849], [2.627, 10.466, 11.135], [10.27, 2.717, 11.864], [6.138, 6.746, 17.291], [5.452, 5.758, 6.916], [7.393, 0.492, 11.368], [3.242, 7.932, 6.124], [4.287, 6.706, 6.309], [1.222, 9.715, 10.786], [4.372, 2.923, 6.318], [5.309, 5.519, 8.522], [1.386, 2.647, 11.464], [7.495, 7.925, 10.576], [7.684, 4.56, 18.974], [8.085, 5.948, 17.488], [2.588, 3.442, 20.826], [4.338, 4.856, 21.312], [4.2, 5.925, 17.36], [9.512, 3.155, 18.653], [4.338, 10.103, 21.326], [6.092, 5.968, 21.032], [6.087, 8.332, 18.721], [9.587, 3.438, 20.83], [0.838, 4.854, 21.312], [2.566, 8.536, 18.708], [6.098, 1.801, 17.218], [2.588, 0.716, 21.03], [9.668, 8.56, 18.753], [4.337, 8.73, 22.797], [0.906, 0.684, 17.116], [7.834, 3.481, 22.785], [4.323, 0.55, 17.387], [2.489, 4.593, 17.17], [9.589, 2.188, 22.414], [2.587, 8.69, 20.842], [4.334, 3.484, 22.783], [0.839, 10.102, 21.326], [9.137, 2.059, 16.944], [6.474, 3.116, 14.476], [0.866, 9.852, 19.206], [0.893, 5.885, 17.678], [7.886, 0.198, 15.418], [7.84, 4.854, 21.315], [0.838, 6.288, 22.843], [7.831, 9.827, 19.174], [4.338, 1.045, 22.842], [6.085, 3.444, 20.828], [6.086, 8.691, 20.842], [0.767, 2.113, 18.628], [9.742, 7.187, 17.034], [0.839, 1.044, 22.844], [0.841, 3.482, 22.783], [4.286, 2.023, 18.989], [2.588, 7.435, 22.421], [4.497, 4.571, 18.902], [7.844, 6.288, 22.846], [9.588, 0.711, 21.034], [6.09, 0.716, 21.032], [2.712, 1.901, 17.001], [7.951, 7.372, 18.955], [0.432, 0.843, 15.227], [0.93, 4.586, 19.242], [9.589, 5.966, 21.028], [9.586, 8.688, 20.841], [4.338, 6.289, 22.841], [6.068, 3.021, 18.814], [7.837, 10.102, 21.328], [6.088, 2.192, 22.413], [0.846, 7.318, 19.066], [2.579, 3.174, 18.636], [7.832, 2.0, 19.096], [9.664, 9.933, 17.28], [2.589, 2.192, 22.412], [4.327, 9.814, 19.144], [2.587, 5.968, 21.027], [6.532, 5.519, 13.512], [2.508, 7.098, 17.102], [7.781, 0.542, 17.491], [7.838, 1.043, 22.847], [9.59, 7.434, 22.421], [0.838, 8.729, 22.797], [6.09, 7.437, 22.423], [4.281, 7.322, 18.9], [7.833, 8.728, 22.799], [6.073, 9.636, 17.173], [7.659, 5.019, 15.783], [4.016, 8.274, 14.218], [5.958, 9.645, 14.439], [2.506, 9.87, 17.18], [4.499, 0.54, 15.385], [9.765, 4.667, 17.33], [8.598, 2.099, 14.604], [10.003, 8.886, 14.846], [3.65, 2.674, 14.629]]}, "structure_after_r2SCAN": {"cell_angstrom": [10.5, 10.5, 28.0], "elements": "O Si O O O O Si O O O Si O O O Si O O Si O Si O Si O O O Si O Si Si O Si Si O O O O Si O O O O O Si O O O O O Si Si Si Si O O O O O O O O Si O O Si Si Si O O Si O Si O O Hf O Hf Hf Hf Hf O Hf O Hf Hf O O Hf O Hf O Hf O Hf O O Hf O O O Hf O Hf O O O O O O O O O O Hf O O O O O O O O O O O Hf Hf Hf O Hf O O Hf O O O O Hf O Hf O Hf O O O O O La O O O La Ba Ba", "tags": "010100001001101001000101011101000010001111011110110101011011111010010011112211221221121212112222111112212221122121222111122212211112121112222121111111111", "positions_angstrom": [[2.121, 7.28, 5.153], [6.248, 8.606, 9.875], [10.264, 1.556, 7.888], [7.007, 0.707, 12.827], [2.691, 8.242, 7.642], [8.355, 8.876, 6.707], [4.831, 10.38, 6.036], [0.05, 10.174, 5.927], [1.652, 7.85, 12.595], [6.27, 8.581, 8.275], [0.687, 0.964, 6.664], [2.175, 1.287, 11.993], [1.473, 2.611, 9.831], [10.127, 7.461, 5.524], [0.922, 8.116, 11.143], [0.096, 8.623, 7.94], [5.405, 4.219, 6.302], [5.009, 6.05, 9.977], [1.073, 3.748, 7.492], [0.381, 2.865, 8.647], [3.674, 9.359, 5.458], [8.92, 2.976, 10.871], [3.021, 3.514, 5.629], [9.934, 7.63, 11.452], [0.8, 4.905, 5.169], [6.435, 4.586, 12.167], [5.129, 4.724, 15.688], [3.301, 7.934, 12.842], [0.868, 6.426, 5.736], [6.224, 5.519, 10.881], [1.425, 3.586, 5.917], [3.498, 0.993, 8.259], [4.831, 1.484, 5.562], [4.603, 10.494, 7.629], [6.286, 10.114, 10.477], [6.742, 6.724, 6.545], [9.913, 8.779, 6.477], [4.023, 2.496, 7.861], [3.332, 0.564, 9.802], [2.212, 3.891, 12.121], [8.779, 9.915, 11.378], [7.882, 3.847, 11.787], [6.857, 8.356, 6.789], [3.628, 5.254, 10.308], [3.583, 6.294, 12.589], [9.612, 3.533, 9.492], [4.935, 7.662, 10.19], [1.055, 6.288, 7.355], [3.532, 4.853, 11.862], [6.52, 4.511, 14.877], [1.317, 7.613, 8.245], [8.499, 8.342, 11.724], [0.813, 2.128, 5.514], [8.023, 8.21, 13.233], [2.126, 0.716, 7.407], [3.539, 9.338, 11.868], [4.856, 3.936, 12.278], [6.137, 9.443, 5.793], [8.057, 1.67, 10.503], [1.45, 7.305, 9.83], [2.607, 10.438, 11.113], [10.276, 2.677, 11.857], [6.381, 6.624, 17.2], [5.452, 5.758, 6.916], [7.47, 0.394, 11.343], [3.242, 7.932, 6.124], [4.287, 6.706, 6.309], [1.195, 9.689, 10.786], [4.372, 2.923, 6.318], [5.309, 5.519, 8.522], [1.39, 2.622, 11.454], [7.51, 7.834, 10.534], [7.931, 4.412, 18.877], [8.325, 5.801, 17.396], [2.844, 3.301, 20.754], [4.595, 4.715, 21.24], [4.435, 5.784, 17.329], [9.746, 3.025, 18.583], [4.594, 9.962, 21.253], [6.349, 5.827, 20.96], [6.34, 8.187, 18.652], [9.843, 3.297, 20.758], [1.094, 4.712, 21.24], [2.824, 8.392, 18.643], [6.36, 1.673, 17.152], [2.844, 0.575, 20.957], [9.912, 8.407, 18.68], [4.593, 8.588, 22.725], [1.166, 0.528, 17.079], [8.091, 3.339, 22.713], [4.572, 0.433, 17.342], [2.722, 4.452, 17.112], [9.845, 2.046, 22.342], [2.844, 8.549, 20.77], [4.591, 3.343, 22.711], [1.096, 9.96, 21.253], [9.35, 1.938, 16.88], [6.599, 3.004, 14.317], [1.116, 9.712, 19.117], [1.136, 5.754, 17.61], [8.121, 0.052, 15.357], [8.097, 4.713, 21.243], [1.094, 6.147, 22.771], [8.072, 9.67, 19.1], [4.595, 0.904, 22.77], [6.342, 3.302, 20.756], [6.342, 8.55, 20.77], [0.996, 1.979, 18.555], [9.98, 7.052, 16.945], [1.095, 0.902, 22.772], [1.097, 3.341, 22.711], [4.541, 1.887, 18.929], [2.845, 7.294, 22.349], [4.737, 4.428, 18.851], [8.1, 6.146, 22.774], [9.844, 0.57, 20.962], [6.347, 0.575, 20.96], [2.952, 1.764, 16.965], [8.203, 7.207, 18.876], [0.696, 0.7, 15.19], [1.173, 4.446, 19.168], [9.846, 5.825, 20.956], [9.843, 8.546, 20.768], [4.595, 6.148, 22.769], [6.322, 2.882, 18.753], [8.093, 9.96, 21.255], [6.345, 2.05, 22.34], [1.089, 7.177, 19.0], [2.815, 3.043, 18.582], [8.079, 1.845, 19.049], [9.901, 9.796, 17.217], [2.846, 2.051, 22.339], [4.589, 9.672, 19.072], [2.843, 5.827, 20.955], [6.602, 5.448, 13.516], [2.764, 6.967, 17.052], [8.026, 0.402, 17.439], [8.095, 0.901, 22.775], [9.846, 7.293, 22.349], [1.095, 8.588, 22.725], [6.346, 7.296, 22.351], [4.542, 7.177, 18.853], [8.09, 8.587, 22.727], [6.317, 9.505, 17.102], [7.853, 4.779, 15.728], [4.074, 8.262, 14.153], [6.138, 9.471, 14.449], [2.774, 9.729, 17.121], [4.732, 0.446, 15.34], [10.012, 4.535, 17.256], [8.731, 2.008, 14.576], [10.172, 8.803, 14.764], [3.76, 2.513, 14.574]]}, "run_times": ["melt and quench of 2 cells with the learned potential PET-MAD, 64 runs (153 atoms): 1,863 to 4,908 s each on 4 vCPUs (AMD EPYC, Intel Xeon).", "r²SCAN relaxation, 128 runs (153 atoms): 119 to 816 s each on 16 vCPUs (AMD EPYC, Intel Xeon).", "HSE06 single point, 4 runs (153 atoms): 329 to 444 s each on 16 vCPUs (AMD EPYC)."]}